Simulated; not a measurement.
{"formula": "YAgZrS4", "space_group": "Imma", "property": "relaxed structure and formation energy", "method": {"name": "r²SCAN", "program": "dft", "known_error": "On compounds other than oxides and halides in our tests, it missed measured formation enthalpies by 0.06 eV per atom and volumes by 1.6% on average. Its competing phases and elements may have used any of our builds. Put on one zero, their energies agreed within 0.13 meV per atom in nine of ten, but about one magnetic run in fifty ended in another state."}, "notes": ["A learned potential took the relaxation's first steps, and DFT finished it. No distortion of lower symmetry was looked for, except any that an order of spins or orbitals brings, so the crystal may be unstable against one.", "The hull is built from a list of measured and predicted phases of these elements, in the same method. Most of those were relaxed by a learned potential and then loosely by DFT, which in a few left the potential's cell as it was.", "In our tests the cohesive energies of 22 transition metals missed by 0.4 eV per atom on average, and a compound carries its elements' errors in proportion.", "A label such as S1 counts that element's sites, in the structure's order.", "Our list of phases has no other structure of this formula, so none was compared.", "r²SCAN puts Cu's and Ag's filled d levels too high, so such a compound's gap is typically 0.6 to 1.1 eV too narrow, and can close."], "structure": {"cell": {"a": 7.612, "b": 7.895, "c": 11.025}, "sites": [["Ag", "4e", 0, 0.25, 0.6283], ["Y", "4a", 0, 0, 0], ["Zr", "4c", 0.25, 0.25, 0.25], ["S", "8h", 0, 0.0256, 0.2485], ["S", "8i", 0.243, 0.25, 0.0181]], "relaxed_in": "r²SCAN", "before_relaxation": {"source": "a calculated one from the Alexandria database", "space_group": "Imma", "cell": {"a": 7.644, "b": 7.939, "c": 11.067}, "sites": [["Ag", "4e", 0, 0.25, 0.628], ["Y", "4a", 0, 0, 0], ["Zr", "4c", 0.25, 0.25, 0.25], ["S", "8h", 0, 0.0257, 0.2486], ["S", "8i", 0.2423, 0.25, 0.0179]]}}, "values": {"formation_energy_eV_per_atom": -1.681, "energy_above_hull_meV_per_atom": 0, "cohesive_energy_eV_per_atom": 5.18, "band_gap_eV": 0.89, "gap_is_direct": true, "least_direct_gap_eV": 0.89, "density_g_per_cm3": 4.17, "volume_Å3_per_atom": 23.66, "magnetic_order": "none", "dimensions_of_bonding": 3, "is_polar": false, "nearest_neighbours_Å": {"Ag–S": 2.54, "Zr–S": 2.56, "Y–S": 2.71}, "neighbours": {"Ag": "4 S (2 at 2.54 and 2 at 2.56 Å) [AgS₄ tetrahedron, angles 101 to 116°]", "Y": "6 S (4 at 2.71 and 2 at 2.75 Å) [YS₆ octahedron, angles 83 to 97°]", "Zr": "6 S (2 at 2.56 and 4 at 2.60 Å) [ZrS₆ octahedron, angles 86 to 94°]", "S1": "1 Ag at 2.56 Å, 2 Zr at 2.60 Å and 1 Y at 2.75 Å", "S2": "1 Ag at 2.54 Å, 1 Zr at 2.56 Å and 2 Y at 2.71 Å"}, "shortest_distances_of_other_pairs_Å": {"Zr–Zr": 3.81, "Y–Zr": 3.89, "Y–Y": 3.95}, "lowest_mixture_of_other_formulas": [{"formula": "YAgS2", "space_group": "Pnma", "share_of_atoms": 0.571, "formation_energy_eV_per_atom": -1.566, "structure_is_by_analogy": true}, {"formula": "ZrS2", "space_group": "P-3m1", "share_of_atoms": 0.429, "formation_energy_eV_per_atom": -1.793, "structure_is_from": "the Materials Project"}], "energy_above_that_mixture_meV_per_atom": -17}, "notes_on_the_results": {"notes": ["Through its 4 S, Ag shares corners with 6 Y and 6 Zr. Through its 6 S, Y shares edges with 2 Y and 4 Zr, and corners with 6 Ag. Through its 6 S, Zr shares edges with 4 Y and 2 Zr, and corners with 6 Ag.", "The formation energy is relative to fcc Ag, hcp Y (ferromagnetic in r²SCAN, unlike the real metal; the moments lower that metal by about 40 meV per Y atom), ω-Zr (lower in r²SCAN than its usual form) and orthorhombic S₈.", "The relaxed crystal is itself among the listed phases, one from Alexandria.", "No moments survive from a start with parallel spins.", "The band gap is direct, at Γ."]}, "run_times": {"relaxation_and_ground_state": ["The learned potential PET-MAD, first guess at the structure, which DFT may not use (14 atoms): 15 s on 4 vCPUs (AMD EPYC).", "r²SCAN single point, 3 runs (14 atoms): from 15 s (3×3×3 k-mesh, spin-polarised) to 24 s (5×5×5 k-mesh) on 4 vCPUs (AMD EPYC), summing to 58 s.", "r²SCAN relaxation (14 atoms, 72 k-points, 4 steps): 10 s on 16 vCPUs (AMD EPYC).", "r²SCAN single point with band energies (14 atoms, 72 k-points, bands at 92 k-points): 8 s on 16 vCPUs (AMD EPYC).", "r²SCAN single point with band energies (14 atoms, 72 k-points, bands at 4 k-points): 12 s on 4 vCPUs (AMD EPYC).", "Together these used 10 vCPU-minutes."]}}